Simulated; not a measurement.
{"formula": "Rh2CuGe", "space_group": "Fm-3m", "property": "surface energy and work function", "of": {"face": "(1 0 0)", "termination": "half a plane of Rh, with CuGe at 1.48 Å beneath it as cut"}, "method": {"name": "r²SCAN on a slab", "program": "dft", "known_error": "In our r²SCAN tests, work functions were 0.2 eV too low on average and up to 0.7 (37 faces of 16 crystals), and five elements' mean surface energies within 21% of measurement; compounds' are untested."}, "notes": ["The surface stress is rough: in our test on one face of a metal, it went from 0.8 to 1.9 N/m with the mesh and the thickness.", "The cut leaves half of one plane on each side, and a face that ends in a whole plane can have very different values.", "The cut breaks 22.7 Rh–Cu (2.57 Å), 22.7 Rh–Ge (2.57 Å), 22.7 Rh–Rh (2.97 Å) and 11.4 Cu–Ge (2.97 Å) bonds per nm², for the two new faces together.", "The slab is bare and stoichiometric. A learned potential (PET-OMat) chose its cut and starting positions, from which r²SCAN relaxed it. A reconstruction may have been missed, and no other thickness was tried."], "values": {"surface_energy_J_per_m2": 2.22, "work_function_eV": 4.1, "tensile_surface_stress_averaged_over_directions_N_per_m": 2.8, "outer_atoms_move_out_from_slab_middle_A": {"Rh": -0.28}}, "structure": {"cell": {"a": 5.932}, "sites": [["Rh", "8c", 0.25, 0.25, 0.25], ["Cu", "4a", 0, 0, 0], ["Ge", "4b", 0.5, 0.5, 0.5]], "relaxed_in": "r²SCAN", "starting_structure": "a calculated one from the Open Quantum Materials Database", "slab": {"atoms": 40, "thickness_A": 14.8, "surface_cell": {"a": 5.93, "b": 5.93, "gamma": 90.0}}}, "ground_state": {"method": "r²SCAN", "program": "dft", "energy_above_hull_meV_per_atom": 0, "magnetic_order": "none"}, "notes_on_the_results": {"notes": ["Another cut of this face gives 2.3 J/m², as the mean of its two sides.", "Another cut of this face gives 2.16 J/m²."]}, "run_times": {"this_property": ["The learned potential PET-OMat, first guess at the structure, which DFT may not use (4 atoms): 8 s on 4 vCPUs (AMD EPYC).", "The learned potential PET-OMat, screening and relaxations of candidate slabs, 3 runs (at most 112 atoms): from 27 s (1 face) to 47 s (7 faces) on 16 vCPUs, summing to 1.7 min.", "r²SCAN relaxation in a fixed cell, 7 runs (cell with vacuum): from 17 s (20 atoms, 81 k-points, 5 steps) to 51 s (40 atoms, 49 k-points, 5 steps) on 16 vCPUs, summing to 3.8 min.", "r²SCAN single point, 8 runs: from 20 s (20 atoms, 169 k-points, cell with vacuum) to 68 s (40 atoms, 100 k-points, cell with vacuum) on 16 vCPUs, summing to 6.2 min.", "r²SCAN single point, 4 runs: from 29 s (4 atoms, 3,211 k-points) to 66 s (8 atoms, 2,200 k-points) on 4 vCPUs, summing to 3.0 min.", "Together these used 3.3 vCPU-hours.", "These runs were for 7 cuts of its faces together."]}}